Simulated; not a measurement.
{"formula": "Cu2As2O7", "space_group": "C2/m", "property": "electric field gradients and quadrupole couplings", "method": {"name": "r²SCAN+U (U = 3 eV on Cu)", "program": "dft", "known_error": "In our tests on 74 crystals, none a known magnet or with a U, 83 quadrupole couplings lay typically 10% from the measured ones, but small ones can be far off, and in four salts with nearly degenerate d orbitals Fe's Mössbauer splittings were mostly 1.6 to 3 times too large."}, "notes": ["The gradients are for atoms at rest. Vzz is the tensor's principal value of largest size. A coupling is the size of eQVzz/h, for the isotope's tabulated quadrupole moment Q (Stone, IAEA, INDC(NDS)-0833, 2021). A site's number counts its element's sites in the structure's order.", "The gradients are those of the magnetic state, whose order, uneven filling of the orbitals or slight distortion can give a site a gradient or an asymmetry that the structure's symmetry forbids. Where it makes a site's atoms differ, the largest is given. An NQR line leaves out the hyperfine field of that order, which would split it.", "The remaining notes are on the crystal's structure and ground state.", "A real form can lie above another if it is made at high pressure or temperature. DFT can also misrank two forms, as r²SCAN puts rutile above anatase, and hcp Co above bcc.", "In our tests on ten oxides and oxychlorides of divalent Cu, the gap in r²SCAN with a U missed measured ones by 0.4 eV on average, and was from 1.0 too narrow to 0.4 too wide.", "r²SCAN+U can choose the wrong magnetic order, or give one to a crystal that really has none."], "caution": "The crystal's structure or ground state is in some doubt; see the notes after the results.", "structure": {"cell": {"a": 7.153, "b": 8.254, "c": 4.886, "beta": 110.78}, "sites": [["Cu", "4g", 0, 0.314, 0], ["As", "4i", 0.2085, 0, 0.4041], ["O", "2c", 0, 0, 0.5], ["O", "4i", 0.4002, 0, 0.7302], ["O", "8j", 0.2101, 0.1675, 0.2156]], "relaxed_in": "r²SCAN+U (U = 3 eV on Cu)", "starting_structure": "a calculated one from the Materials Project"}, "values": {"sites": {"Cu": {"Vzz_1e21_V_per_m2": -18.4, "asymmetry": 0.01, "Vzz_axis": "at 75° to its shortest bond (to O)", "isotope": "63Cu", "quadrupole_coupling_size_MHz": 98.0, "highest_NQR_line_MHz": 49.0}, "As": {"Vzz_1e21_V_per_m2": 14.7, "asymmetry": 0.29, "isotope": "75As", "quadrupole_coupling_size_MHz": 111, "highest_NQR_line_MHz": 56.1}, "O1": {"Vzz_1e21_V_per_m2": 18.6, "asymmetry": 0.01, "isotope": "17O", "quadrupole_coupling_size_MHz": 11.5, "highest_NQR_line_MHz": 3.46}, "O2": {"Vzz_1e21_V_per_m2": 12.6, "asymmetry": 0.64, "isotope": "17O", "quadrupole_coupling_size_MHz": 7.8, "highest_NQR_line_MHz": 2.19}, "O3": {"Vzz_1e21_V_per_m2": 14.1, "asymmetry": 0.56, "isotope": "17O", "quadrupole_coupling_size_MHz": 8.73, "highest_NQR_line_MHz": 2.48}}}, "ground_state": {"method": "r²SCAN+U", "program": "dft", "energy_above_hull_meV_per_atom": 15, "magnetic_order": "antiferromagnetic"}, "notes_on_the_results": {"notes": ["By Löwdin's projections, Cu's d orbitals hold 9.22 electrons, and dxy + dx²−y² − (dxz + dyz)/2 − dz² is −0.71, with z along the axis of Vzz. These counts move charge from anions to cations, so they compare only between sites with like neighbours, and to about 0.03 electron. A positive imbalance makes Vzz more positive, but uneven p orbitals, which aren't counted, often outweigh it.", "The remaining notes are on the crystal's structure and ground state.", "Another structure of this formula, a measured one (COD 4505377) in space group C2/c, lies 11 meV per atom below the crystal.", "The electrons with a U may settle in several states, and this is the lowest that a search found in this cell."]}, "run_times": {"this_property": ["r²SCAN+U single point with electric field gradients (22 atoms, 144 k-points, spin-polarised): 21 s on 16 vCPUs (AMD EPYC).", "r²SCAN+U single point (22 atoms, 144 k-points, spin-polarised): 25 s on 16 vCPUs (AMD EPYC).", "Together these used 12 vCPU-minutes."]}}